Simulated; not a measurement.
{"formula": "CaTiTeO6", "space_group": "P312", "property": "point defect", "of": {"defect": "La on Ca's site"}, "method": {"name": "r²SCAN supercell at one k-point, searched from several starting structures in PBEsol, corrected for its size, and set against HSE06's band edges", "program": "VASP 6.6.1, with our DFT code for the band edges and the permittivity, and pydefect 0.10.1 for the correction"}, "notes": ["Charges from +1 to −1 were calculated, in a supercell of 72 atoms whose images lie 10.0 Å apart. There, at one mean-value k-point, away from Γ, VASP relaxed ten defect structures with PBEsol, and then, with r²SCAN, the best at each charge that the defect held. A relaxation stops, often at its first step in the second functional, once it is predicted to gain under 4 meV more in the first or 8 meV in the second, and that gain is counted. One that runs out of steps may have up to 50 meV left. The size correction (after Kumagai and Oba) uses a static permittivity of 9.3 to 15.8 by axis.", "Where La has a partly filled d or f shell, its levels are less sure, since r²SCAN misplaces such a shell.", "This La has its usual valence at a charge of +1, so at −1 the last electrons may be trapped on the host's atoms beside it. Only the nearest neighbours are listed, so longer bonds may be left out. In such a compound of Ti, HSE06's gap may be too wide as well as too narrow, and the levels' depths err with it. The edges' error also passes into the formation energies of charged states, and of those with a shallow or localised carrier.", "The remaining notes are on the crystal's structure and ground state.", "In a wide-gap oxide of Ti, V, Nb, Ta, Mo or W, the gap in r²SCAN is typically 0 to 15% below the measured edge of absorption, by our tests."], "caution": "Some of these results are doubtful; see the notes after them.", "structure": {"cell": {"a": 5.16, "c": 5.007}, "sites": [["Ca", "1a", 0, 0, 0], ["Ti", "1d", "1/3", "2/3", 0.5], ["Te", "1f", "2/3", "1/3", 0.5], ["O", "6l", 0.3758, 0.0061, 0.7131]], "relaxed_in": "r²SCAN", "starting_structure": "a calculated one, made by putting other elements into a structure from the Materials Project or the Crystallography Open Database and relaxing it with the learned potential PET-OMat"}, "values": {"host_band_gap_eV": 4.29, "stable_charges": null, "transition_levels": [{"charges": "+1/0", "above_valence_band_eV": null, "below_conduction_band_eV": null}], "formation_energy_with_fermi_level_at_valence_band_top_eV": {"+1": -2.97, "0": null}, "formation_energy_with_fermi_level_in_mid_gap_eV": -0.82, "growth_for_these_energies": {"favours_the_defect": "most", "chemical_potentials_from_elements_at_0_K_eV": {"La": -8.46, "Ca": -6.46}, "in_equilibrium_with": ["O₂ gas at 1000 K and 1 bar", "solid TiO₂ from the Materials Project", "solid La₂TeO₆ from the Materials Project", "solid La₂Te₄O₁₁ from the Materials Project"]}}, "ground_state": {"method": "r²SCAN", "program": "our DFT code", "energy_above_hull_meV_per_atom": 0, "magnetic_order": "none"}, "notes_on_the_results": {"notes": ["Aligned by the mean electrostatic potential, HSE06's valence-band top lies 0.78 eV below r²SCAN's, and its conduction-band bottom 0.46 eV above r²SCAN's, whose gap is 3.06 eV with the supercell's settings. These values leave out spin–orbit coupling, which hardly changes the ground state's gap. Unless it is said below, a deep level stays put while those edges move, so its depth changes by that edge's shift.", "The level (+1/0) isn't settled: at a charge of 0, the search for a trapped electron found only one that has at most a quarter of its orbital on any one atom, and whose depth this method can't give. Such a carrier can still be a small polaron that one atom shares with its neighbours. By r²SCAN or r²SCAN+rVV10, with the self-interaction taken out, most that we examined had over two thirds of their orbital on seven atoms.", "At a charge of +1, it has 6 O at 2.43 Å, where Ca had 6 O at 2.40 Å. At a charge of −1, it has 6 O at 2.33 to 2.48 Å, where Ca had 6 O at 2.40 Å.", "These further numbers aren't settled. At a charge of 0 the search for a trapped electron found one that is bound by 0.57 eV, but only 18% of it lies on its leading atom. The distortion that traps the electron costs 0.86 eV, so that its light would peak at 2.86 eV.", "At a charge of −1, but for the move of the conduction-band bottom to HSE06's, electrons are bound hardly more deeply than in the perfect crystal, if at all, and may lie on the host. So that charge isn't counted. Whether a charge more negative than 0 is stable isn't known, since that turns on an energy that this method can't give.", "These numbers aren't settled, and are only for information. The charges that came out stable are +1 and −1. With the Fermi level at the valence-band top, the formation energy came out at 1.26 eV or less at a charge of 0 and 4.93 eV at −1. A bound isn't a run's energy, but that of the next charge with a weakly bound carrier added. Counted from the valence-band top, the runs put the level (+1/−1) at 3.95 eV.", "O₂ is taken as no richer than at 1000 K and 1 bar, and all else is at 0 K. With the Fermi level less than 2.97 eV above the valence-band top its energy is below zero, so it would form until it had pushed the Fermi level back."], "on_the_method": {"known_error": "Twenty donors' levels were 0.15 eV from measured ones on average, but the seven deeper than 0.1 eV were 0.4 off and the worst 1.4; formation energies were 0.5 eV off for Schottky and Frenkel pairs, nearly all in halides, and a like calculation of neutral oxygen vacancies was 0.8 eV off."}}, "run_times": {"this_property": ["Our DFT code, r²SCAN single point (9 atoms, 96 k-points): 6 s on 4 vCPUs (AMD EPYC).", "Our DFT code, HSE06 single point with band energies (9 atoms, 4×4×4 k-mesh, bands at 2 k-points): 20 s on 16 vCPUs (AMD EPYC).", "Our DFT code, r²SCAN single point with band energies (9 atoms, 6×6×6 k-mesh, bands at 4 k-points): 8 s on 4 vCPUs (AMD EPYC).", "Our DFT code, r²SCAN DFPT Γ-point phonons, permittivity and Born charges with their ground state (9 atoms, 96 k-points, further k-points of its own for the field's response): 18 s on 16 vCPUs (AMD EPYC).", "pydefect, finite-size charge corrections, 16 runs: 2 to 3 s each on 4 vCPUs, summing to 39 s.", "Its runs, timed or not, include those on the perfect crystal, and any on an element, but not those behind its hull of competing phases."]}}